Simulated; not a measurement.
{"formula": "LiPbScO4", "space_group": "Imma", "property": "band gap", "method": {"name": "HSE06, without phonons or spin–orbit coupling, but for the values that name the coupling", "program": "dft", "known_error": "In our tests on 150 semiconductors to which it gave 1 to 4 eV, HSE06 missed the measured gap by 0.3 eV on average, and was up to about 1 eV too narrow in ionic ones."}, "notes": ["The change that spin–orbit coupling makes to the gap is from HSE06 made self-consistent with it."], "structure": {"cell": {"a": 6.287, "b": 6.497, "c": 8.975}, "sites": [["Li", "4e", 0, 0.25, 0.6305], ["Pb", "4a", 0, 0, 0], ["Sc", "4c", 0.25, 0.25, 0.25], ["O", "8h", 0, 0.0312, 0.2408], ["O", "8i", 0.2359, 0.25, 0.0098]], "relaxed_in": "r²SCAN", "starting_structure": "a calculated one from the Alexandria database"}, "values": {"band_gap_eV": 2.58, "gap_type": "direct", "valence_top_at": "Γ", "conduction_bottom_at": "Γ", "least_direct_gap_eV": 2.58, "band_gap_with_spin_orbit_eV": 2.59, "least_direct_gap_with_spin_orbit_eV": 2.59}, "ground_state": {"method": "r²SCAN", "program": "dft", "energy_above_hull_meV_per_atom": 62, "band_gap_eV": 1.74, "band_gap_with_spin_orbit_eV": 1.75, "magnetic_order": "none"}, "run_times": {"this_property": ["HSE06 single point with band energies (14 atoms, 4×4×4 k-mesh, bands at 1 k-point): 14 s on 16 vCPUs (Intel Xeon).", "HSE06 single point (14 atoms, 3×3×3 k-mesh): 8 s on 16 vCPUs (Intel Xeon).", "HSE06+SOC single point (14 atoms, 3×3×3 k-mesh): 51 s on 16 vCPUs (Intel Xeon).", "Together these used 19 vCPU-minutes."]}}